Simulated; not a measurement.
{"formula": "BaAcMnO4", "space_group": "I4mm", "property": "optical response and colour of a metal", "method": {"name": "r²SCAN+U (U = 1.7 eV on Mn)", "program": "dft", "known_error": "In our tests on 21 metals, its reflectance near 633 nm missed the measured one by 4 percentage points in the median, but by 19 to 28 in copper, TiN and AuAl₂, and in an earlier test by 38 in VN."}, "notes": ["The spectrum is that of independent particles, without local fields or spin–orbit coupling. The free electrons' damping isn't calculated, but taken as 0.1 eV. The transitions between bands are smeared by 0.1 eV, and their lifetimes, which would smooth peaks and dips, are left out.", "A reflectance is a flat surface's at normal incidence, and the colour is that of its mirror reflection in daylight. They and ε are means over polarisations. The film is free-standing and has that mean ε, and the sunlight is AM1.5G. The sphere is far smaller than the wavelength, and a value for a range is a mean over photon energy. The dip is the lowest clear local minimum from 390 to 750 nm, and its place is only rough.", "These are the figures of the magnetic order that is given, and can change much with that order. The plasma energy and colour can be far off if the moments are false.", "The lowest plasmon is taken as the first energy at which ε₁ rises through zero with an ε₂ under 2, or under 5 if that zero is sharp. The strongest peak of energy loss can lie far higher.", "The remaining notes are on the crystal's structure and ground state.", "r²SCAN+U can choose the wrong magnetic order, or give one to a crystal that really has none."], "caution": "The crystal's structure or ground state is in some doubt; see the notes after the results.", "structure": {"cell": {"a": 3.981, "c": 13.192}, "sites": [["Ba", "2a", 0, 0, 0], ["Mn", "2a", 0, 0, 0.3595], ["Ac", "2a", 0, 0, 0.7175], ["O", "2a", 0, 0, 0.1985], ["O", "2a", 0, 0, 0.5256], ["O", "4b", 0, 0.5, 0.3499]], "relaxed_in": "r²SCAN+U (U = 1.7 eV on Mn)", "starting_structure": "a calculated one from the Alexandria database"}, "values": {"unscreened_plasma_energy_of_free_electrons_eV": 1.95, "least_unscreened_plasma_energy_over_polarisations_eV": 0.42, "polarisation_of_plasmon_and_onset": "across c", "lowest_plasmon_eV": 1.74, "interband_onset_eV": null, "width_of_clear_window_above_plasmon_eV": 3.21, "reflectance_percent": {"450 nm": 11, "550 nm": 8, "633 nm": 9, "650 nm": 10}, "permittivity_at_633_nm": {"ε1": 3.1, "ε2": 1.7}, "dip_in_reflectance": {"wavelength_nm": 600, "reflectance_percent": 8}, "interband_ε2": {"0.5 eV": 4.8, "0.75 eV": 3.9, "1 eV": 3.2, "1.25 eV": 3.4, "1.5 eV": 2.0, "2 eV": 1.6, "3 eV": 0.76, "5 eV": 1.3}, "colour_CIELAB": {"L*": 35, "a*": 4, "b*": -8, "C*": 9}, "sunlight_absorbed_by_an_opaque_piece_percent": 78, "daylight_through_a_10_nm_film_percent": 89, "width_of_hyperbolic_range_eV": 0.25, "absorption_of_a_small_sphere_in_water_um2_per_um3": {"400 to 700 nm": 3.8, "700 to 1350 nm": 15}, "mean_interband_ε2_from_800_to_2500_nm": 3.5}, "ground_state": {"method": "r²SCAN+U", "program": "dft", "energy_above_hull_meV_per_atom": 12, "magnetic_order": "ferromagnetic", "kind_of_order_is_decided_in_this_method": false}, "notes_on_the_results": {"notes": ["The free electrons' plasma energy is 1.95 eV (2.4 across c and 0.4 along c). The plasmon is given for light polarised across c, where the crystal conducts best. That polarisation's ε₁ first rises through zero at 1.16 eV, but with an ε₂ of 5.0 that is too damped to count as a plasmon. The lowest zero that is sharp, or has little loss, is the plasmon at 1.74 eV. By axis, the lowest plasmons are: 1.74 eV (a zero at 1.16 eV is too damped) across c and none under 8 eV (a zero at 0.15 eV is too damped) along c.", "Up to 8 eV, the mean ε₂ of the transitions between bands has local peaks of 4.7 at 0.5 eV, 1.6 at 2.0 eV, 2.0 at 3.6 eV and 4.5 at 6.8 eV. For light polarised across c, the ε₂ of the transitions between bands is already over 1 at 0.3 eV, the lowest energy that is looked at, so no onset is given. But it falls under 1 higher up. Counting only energies below 5 eV, it stays there longest from 1.69 eV, and that stretch ends at 4.94 eV. It stays under 1 from the plasmon up to 4.94 eV, which is a clear window of 3.21 eV.", "At 633 nm, by axis, ε is 1.2 + 0.44i across c and 6.8 + 4.4i along c. Depending on the polarisation, it reflects 1% across c and 25% along c, a contrast of 24 points.", "Between 0.5 and 5 eV, a small sphere of it in water absorbs with its most prominent peak at 1.52 eV, where its cross-section for each volume is 31 μm² per μm³ and ε is −2.0 + 2.6i for the polarisation that absorbs most. The sphere's plasmon needs ε₁ near −3.5 and a small ε₂.", "From 0.3 eV, the lowest energy that is looked at, to 0.55 eV the crystal is hyperbolic: ε₁ is negative for one polarisation and positive for another, and in both larger in size than ε₂. The loss matters least at 0.30 eV, where ε is −43 + 24i across c and 3.9 + 0.63i along c. Its upper end is set by the negative ε₁, and just beyond it ε is −10 + 10i across c.", "The remaining notes are on the crystal's structure and ground state.", "The magnetic order is undecided, since the lowest states are too close to rank with confidence.", "The Mn ions lie on a symmetry axis and, by a rough count from the net moment, may have their d level partly filled, and no run started from a Jahn–Teller distortion that alternates from ion to ion. So r²SCAN+U could have missed a gap that needs such a distortion, or an order of the orbitals or charges.", "The crystal comes out as a metal with its U, which suits insulators: a U favours moments, and an order of charges or orbitals that would open a gap can be missed."]}, "run_times": {"this_property": ["r²SCAN+U single point with independent-particle optics (7 atoms, 972 k-points, 55 empty bands, k·p interpolation between the k-points, spin-polarised): 97 min on 4 vCPUs (Intel Xeon)."]}}